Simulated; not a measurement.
{"formula": "Hf2Ti3Ni2", "space_group": "C2/m", "property": "relaxed structure and formation energy", "method": {"name": "r²SCAN", "program": "dft", "known_error": "On alloys and other crystals with few anions or none in our tests, it missed measured formation enthalpies by 0.05 eV per atom and volumes by 1.5% on average. Its competing phases and elements may have used any of our builds. Put on one zero, their energies agreed within 0.13 meV per atom in nine of ten, but about one magnetic run in fifty ended in another state."}, "notes": ["A learned potential took the relaxation's first steps, and DFT finished it. No distortion of lower symmetry was looked for, except any that an order of spins or orbitals brings, so the crystal may be unstable against one.", "The values with spin–orbit coupling rest on a further run, with no atom moved and the spins started along c. All the others leave it out.", "The hull is built from a list of measured and predicted phases of these elements, in the same method. Most of those were relaxed by a learned potential and then loosely by DFT, which in a few left the potential's cell as it was.", "In our tests the cohesive energies of 22 transition metals missed by 0.4 eV per atom on average, and a compound carries its elements' errors in proportion.", "The states at the Fermi level are averaged over about 0.1 eV.", "A label such as Ti1 counts that element's sites, in the structure's order.", "The formation energy is relative to hcp Hf, ω-Ti (lower in r²SCAN than its usual form) and ferromagnetic fcc Ni.", "Our list of phases has no other structure of this formula, so none was compared.", "r²SCAN can give a metal moments that are too large, or that the real one lacks, and can choose the wrong order."], "values": {"formation_energy_eV_per_atom": -0.216, "energy_above_hull_meV_per_atom": 70, "cohesive_energy_eV_per_atom": 5.37, "band_gap_eV": 0.0, "states_at_fermi_level_per_eV_per_atom": 0.67, "unenhanced_sommerfeld_coefficient_mJ_per_K2_per_mol_of_atoms": 1.58, "density_g_per_cm3": 8.77, "volume_Å3_per_atom": 16.71, "magnetic_order": "antiferromagnetic", "kind_of_order_is_decided_in_this_method": true, "net_moment_μB_per_formula_unit": 0.0, "formation_energy_with_spin_orbit_eV_per_atom": -0.218, "band_gap_with_spin_orbit_eV": 0.0, "states_at_fermi_level_with_spin_orbit_per_eV_per_atom": 0.66, "dimensions_of_bonding": 3, "is_polar": false, "nearest_neighbours_Å": {"Ti–Ni": 2.33, "Hf–Ni": 2.66}, "neighbours": {"Hf": "4 Ni (1 at 2.66, 1 at 2.79 and 2 at 3.03 Å), 8 Ti at 2.93 to 3.36 Å and 3 Hf (2 at 3.31 and 1 at 3.43 Å)", "Ti1": "4 Ni at 2.48 Å, 2 Ti at 2.59 Å and 6 Hf (4 at 3.13 and 2 at 3.22 Å)", "Ti2": "3 Ni (1 at 2.33 and 2 at 2.65 Å), 4 Ti (1 at 2.59, 1 at 2.90 and 2 at 3.02 Å) and 5 Hf (2 at 2.93, 2 at 3.16 and 1 at 3.36 Å)", "Ni": "5 Ti (1 at 2.33, 2 at 2.48 and 2 at 2.65 Å), 4 Hf (1 at 2.66, 1 at 2.79 and 2 at 3.03 Å) and 1 Ni at 2.75 Å"}, "lowest_mixture_of_other_formulas": [{"formula": "HfNi", "space_group": "Cmcm", "share_of_atoms": 0.571, "formation_energy_eV_per_atom": -0.5, "structure_is_from": "the Materials Project"}, {"formula": "Ti", "share_of_atoms": 0.429}], "energy_above_that_mixture_meV_per_atom": 70}, "structure": {"cell": {"a": 10.03, "b": 4.121, "c": 6.402, "beta": 117.88}, "sites": [["Hf", "4i", 0.3615, 0, 0.2119], ["Ti", "2a", 0, 0, 0], ["Ti", "4i", 0.1301, 0, 0.4576], ["Ni", "4i", 0.363, 0, 0.7983]], "relaxed_in": "r²SCAN", "before_relaxation": {"source": "a calculated one from the Alexandria database", "space_group": "C2/m", "cell": {"a": 10.079, "b": 3.979, "c": 6.75, "beta": 118.65}, "sites": [["Hf", "4i", 0.3642, 0, 0.2123], ["Ti", "2a", 0, 0, 0], ["Ti", "4i", 0.1302, 0, 0.4605], ["Ni", "4i", 0.3565, 0, 0.8079]]}}, "run_times": {"relaxation_and_ground_state": ["The learned potential PET-OMat, first guess at the structure, which DFT may not use (7 atoms): 8 s on 4 vCPUs (AMD EPYC).", "r²SCAN single point, 4 runs (7 atoms): from 22 s (288 k-points, light settings) to 37 s (288 k-points, spin-polarised, light settings) on 4 vCPUs (Intel Xeon), summing to 2.0 min.", "r²SCAN single point, 7 runs (spin-polarised): from 15 s (14 atoms, 144 k-points, light settings) to 58 s (14 atoms, 400 k-points) on 16 vCPUs (Intel Xeon), summing to 4.3 min.", "r²SCAN relaxation, 2 runs (7 atoms, 360 k-points, spin-polarised): 18 s (2 steps) and 2.2 min (17 steps) on 16 vCPUs (Intel Xeon).", "r²SCAN single point with band energies, 2 runs (14 atoms, 400 k-points, spin-polarised): 1.9 min (bands at 259 k-points) and 2.1 min (bands at 258 k-points) on 16 vCPUs (Intel Xeon).", "r²SCAN single point with density of states (14 atoms, 96 k-points, 768-point k-mesh for the density of states, spin-polarised): 61 s on 16 vCPUs (Intel Xeon).", "r²SCAN+SOC single point with density of states (14 atoms, 96 k-points, 768-point k-mesh for the density of states): 7.6 min on 16 vCPUs (Intel Xeon).", "Together these used 5.3 vCPU-hours."]}}